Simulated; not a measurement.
{"formula": "V2WCr", "space_group": "Fm-3m", "property": "optical response and colour of a metal", "method": {"name": "r²SCAN", "program": "dft", "known_error": "In our tests on 21 metals, its reflectance near 633 nm missed the measured one by 4 percentage points in the median, but by 19 to 28 in copper, TiN and AuAl₂, and in an earlier test by 38 in VN."}, "notes": ["The spectrum is that of independent particles, without local fields or spin–orbit coupling. The free electrons' damping isn't calculated, but taken as 0.1 eV. The transitions between bands are smeared by 0.1 eV, and their lifetimes, which would smooth peaks and dips, are left out.", "A reflectance is a flat surface's at normal incidence, and the colour is that of its mirror reflection in daylight. They and ε are means over polarisations. The film is free-standing and has that mean ε, and the sunlight is AM1.5G. The sphere is far smaller than the wavelength, and a value for a range is a mean over photon energy. The dip is the lowest clear local minimum from 390 to 750 nm, and its place is only rough.", "These are the figures of the magnetic order that is given, and can change much with that order. The plasma energy and colour can be far off if the moments are false. Its magnetic order, with its orbitals, has less symmetry than the structure, and so adds to any difference between polarisations. Domains, or warmth, would average that part out.", "The lowest plasmon is taken as the first energy at which ε₁ rises through zero with an ε₂ under 2, or under 5 if that zero is sharp. The strongest peak of energy loss can lie far higher. Over 8 eV ε₁ often grazes zero, so the plasmon can be many eV wide, and another zero could have counted. Its energy hasn't been tested against measurement.", "The remaining notes are on the crystal's structure and ground state.", "r²SCAN puts the magnetic metals Cr, Fe and Co too low in energy beside many of their compounds, so one that has been made can seem unstable, most of all where that element is among its competing phases.", "r²SCAN can give a metal moments that are too large, or that the real one lacks, and can choose the wrong order."], "caution": "The crystal's structure or ground state is in some doubt; see the notes after the results.", "structure": {"cell": {"a": 6.026}, "sites": [["V", "8c", 0.25, 0.25, 0.25], ["W", "4a", 0, 0, 0], ["Cr", "4b", 0.5, 0.5, 0.5]], "relaxed_in": "r²SCAN", "starting_structure": "a calculated one from the Alexandria database"}, "values": {"unscreened_plasma_energy_of_free_electrons_eV": 5.03, "polarisation_of_plasmon_and_onset": "in the direction in which the crystal conducts best", "lowest_plasmon_eV": 12.13, "interband_onset_eV": null, "reflectance_percent": {"450 nm": 57, "550 nm": 58, "633 nm": 58, "650 nm": 58}, "permittivity_at_633_nm": {"ε1": 4.3, "ε2": 29}, "dip_in_reflectance": {"wavelength_nm": 400, "reflectance_percent": 56}, "interband_ε2": {"0.5 eV": 65, "0.75 eV": 52, "1 eV": 57, "1.25 eV": 42, "1.5 eV": 28, "2 eV": 29, "3 eV": 24, "5 eV": 15}, "colour_CIELAB": {"L*": 81, "a*": -1, "b*": 1, "C*": 1}, "sunlight_absorbed_by_an_opaque_piece_percent": 37, "daylight_through_a_10_nm_film_percent": 14, "width_of_hyperbolic_range_eV": null, "absorption_of_a_small_sphere_in_water_um2_per_um3": {"400 to 700 nm": 9.3, "700 to 1350 nm": 3.9}, "mean_interband_ε2_from_800_to_2500_nm": 48}, "ground_state": {"method": "r²SCAN", "program": "dft", "energy_above_hull_meV_per_atom": 65, "magnetic_order": "antiferromagnetic"}, "notes_on_the_results": {"notes": ["The free electrons' plasma energy is 5.03 eV (5.2 at 42° from a, 5.2 at 36° from c and 4.6 at 55° from c). The plasmon is given for light polarised in the direction in which the crystal conducts best. That polarisation's ε₁ first rises through zero at 1.55 eV, but with an ε₂ of 28 that is too damped to count as a plasmon. The lowest zero that is sharp, or has little loss, is the plasmon at 12.13 eV.", "For light polarised in the direction in which the crystal conducts best, the ε₂ of the transitions between bands is already over 1 at 0.3 eV, the lowest energy that is looked at, so no onset is given. A clear window, in which it stays under 1 just above the plasmon, is looked for only where the plasmon lies under 5 eV.", "The absorption of a small sphere of it in water has no strong, clear peak between 0.5 and 5 eV, but rises to 29 μm² per μm³ by 5 eV. The sphere's plasmon needs ε₁ near −3.5 and a small ε₂.", "From 0.85 eV to 1.09 eV, ε₁ is negative for one polarisation and positive for another, and that is the widest of several such stretches. But to count as hyperbolic it has to be larger in size than ε₂ in both, and no such range is 0.05 eV wide. Within that stretch it comes nearest at 0.89 eV, where ε is −4.5 + 56i at 45° from b and 4.1 + 49i at 55° from c.", "The order of its spins splits polarisations that the structure makes alike, so its contrast between polarisations and any hyperbolic range may owe something to that order, and aren't given as values.", "The remaining notes are on the crystal's structure and ground state.", "In its magnetic order, a distortion strains the crystal by up to 3.0%, which is averaged out in the structure that is given."]}, "run_times": {"this_property": ["r²SCAN single point with independent-particle optics (8 atoms, 864 k-points, 131 bands, k·p interpolation between the k-points, spin-polarised): 4.1 min on 4 vCPUs (Intel Xeon)."]}}